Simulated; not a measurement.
{"material": "amorphous SiO₂/largely crystalline HfO₂ with an oxide layer of 50% Bi and 50% Zr", "family": "dipole layers between amorphous silica and largely crystalline hafnia", "design": {"dopant": "Bi", "codopant": "Zr", "share": 50}, "added_cations_1e14_per_cm2": {"Bi": 3.63, "Zr": 3.63}, "method": "Learned potentials made this structure. NEP89 quenched the two films, and PET-MAD relaxed them, and then, with every mass set to 25 u, melted the middle of the stack at 5000 K, held it at 3200 K for 4.5 ps, cooled it to 1400 K in 9 ps and then to 100 K, and relaxed it. r²SCAN at 500 eV (PAW, Γ point, dipole correction) then relaxed it for up to 12 steps, towards 0.12 eV/Å. Atoms tagged 0 stayed where the potentials put them, and those tagged 2 moved as one body. The undoped stacks' and crystalline oxides' values were calculated beforehand in the DFT code, with the same PAW files. A threshold shift is the vacuum step of a blank, which is the same stack with a layer of HfO₂, less this stack's.", "check_against_measurements": "This method missed its check: for six elements, differences between mean shifts were 0.32 V off, where 0.25 was allowed and predicting no change gives 0.44. That supports a large change's direction, and not its size. The other quantities are unchecked. No measured shift was compared for Bi. No measured shift was compared for Zr.", "limits": "There is no silicon channel, gate metal or fixed charge, and the layer was put at the interface by hand. The potentials have no explicit long-range electrostatics. PET-MAD's energies favour large dipoles more than r²SCAN's do, so it probably exaggerates differences between layers. The slab's free faces can set its gap. The melt's height is fixed by an assumed volume for each oxide, which the added thickness mostly repeats.", "note": "This is one small glass. Its step scatters from glass to glass by 0.6 to 1.2 V, depending on the layer, so only the mean of many is a prediction. A state's shares are as the DFT code divides it among the atoms, and another division would give other shares.", "zero_of_the_shifts": "The blank only adds HfO₂ to HfO₂, which should shift nothing, yet its vacuum step lies 0.26 ± 0.05 V from that of the stack with no layer, for an unknown cause. So the zero of these shifts is unsure by about that much, and those from the blank were mostly more negative than the measured ones.", "threshold_shift_of_all_cells_V": {"mean": -0.333, "standard_error": 0.068, "cells": 127, "mean_from_the_stack_with_no_layer": -0.069}, "r2SCAN": {"vacuum_step_hafnia_less_silica_eV": -1.394, "slab_gap_eV": 3.457, "highest_filled_state_shares": {"O": 0.88, "Si": 0.01, "Hf": 0.02, "Bi": 0.09, "Zr": 0.01}, "lowest_empty_state_shares": {"O": 0.4, "Si": 0.02, "Hf": 0.01, "Bi": 0.49, "Zr": 0.08}, "threshold_shift_V": -0.511, "largest_force_left_eV_per_angstrom": 0.12, "dopants": {"Bi": {"effective_coordination_number": 3.07, "oxygen_bond_angstrom": 2.133, "share_of_its_oxygens_on_Si": 0.5, "share_of_its_oxygens_on_Hf": 0.33}, "Zr": {"effective_coordination_number": 5.24, "oxygen_bond_angstrom": 2.076, "share_of_its_oxygens_on_Si": 0.15, "share_of_its_oxygens_on_Hf": 0.8}}, "Si_O_Si_bridges": 43, "oxygens_on_one_Si": 10, "O_O_bonds": 0}, "structure_from_the_learned_potentials": {"cell_angstrom": [10.5, 10.5, 30.0], "elements": "O O O O O Si O Si O O O O Si O Si O Si O Si O O O O Si O Si Si Si O Si O O O Si O Si Si O Si Si O O Si O O Si O Si O O O O O O O Si Si O O O O Si O O O O O O Si O O Si O Hf O O O O Hf Hf O O Hf O O Hf O O Hf O Hf O O O O O Hf O Hf O O O O O O O Hf O O O Hf Hf Hf O O Hf O Hf Hf O O O Hf Hf Hf O O O O O O Hf Hf Hf O O Hf O O O O O O Hf O Bi O O Zr O O Bi Zr O Bi Zr O O O O O O Bi Zr O O", "tags": "0001011101010110011000000001011011100000001011011100110001011111101111011222212112112211212122221211222212212112211212122211112221121112111112121111111111111111111111", "positions_angstrom": [[1.98, 3.914, 8.155], [7.871, 2.614, 8.272], [5.545, 5.747, 6.777], [3.777, 7.375, 12.393], [4.013, 0.08, 6.196], [2.1, 2.318, 11.433], [3.748, 5.474, 10.545], [0.643, 4.822, 11.796], [9.98, 6.447, 5.395], [8.254, 3.138, 12.792], [4.756, 4.007, 8.544], [9.069, 9.604, 11.965], [0.583, 4.335, 8.884], [7.388, 9.737, 9.732], [4.124, 8.848, 11.698], [0.914, 9.46, 9.134], [7.845, 2.907, 6.658], [0.852, 3.207, 11.975], [2.137, 10.349, 9.738], [8.814, 4.104, 6.136], [8.344, 1.584, 5.822], [6.611, 7.559, 8.454], [1.002, 4.284, 5.741], [5.262, 9.753, 6.813], [1.362, 9.98, 6.62], [8.335, 0.04, 6.344], [10.143, 5.045, 6.235], [10.332, 4.508, 17.138], [5.351, 8.254, 6.189], [4.579, 3.2, 12.645], [9.102, 5.636, 17.092], [2.798, 0.661, 8.448], [9.708, 5.253, 12.348], [8.041, 10.499, 11.002], [3.207, 2.306, 12.621], [9.176, 7.733, 6.033], [5.084, 4.227, 6.975], [10.095, 8.07, 7.33], [2.203, 3.553, 6.567], [0.196, 9.522, 7.685], [6.27, 3.27, 6.407], [4.989, 9.603, 8.4], [8.002, 9.724, 13.251], [9.394, 0.018, 7.6], [8.682, 1.362, 10.465], [4.159, 3.977, 10.017], [2.123, 1.965, 6.262], [3.374, 5.847, 12.083], [9.072, 0.687, 17.101], [5.182, 3.337, 11.123], [6.756, 10.362, 6.684], [8.835, 9.25, 5.415], [4.281, 9.867, 12.91], [5.439, 8.464, 10.795], [10.26, 2.956, 9.057], [2.582, 0.539, 6.849], [6.294, 7.138, 6.906], [3.054, 9.309, 10.565], [7.734, 7.048, 6.225], [5.319, 4.79, 20.607], [8.331, 4.036, 10.407], [8.293, 4.522, 11.955], [7.12, 5.619, 12.098], [1.827, 5.656, 12.501], [1.612, 0.901, 10.866], [10.331, 5.324, 7.837], [2.841, 3.058, 10.212], [0.775, 5.169, 10.226], [8.758, 2.71, 9.594], [4.22, 4.795, 13.044], [3.7, 4.014, 6.158], [6.091, 8.824, 9.359], [3.663, 10.28, 18.924], [1.873, 7.25, 23.078], [5.37, 0.567, 24.605], [0.122, 0.88, 22.779], [5.369, 3.374, 24.543], [7.134, 4.894, 18.875], [8.873, 2.0, 23.073], [3.297, 3.182, 16.966], [1.697, 7.208, 17.038], [1.87, 0.567, 24.6], [1.911, 0.934, 19.233], [5.376, 7.529, 20.911], [5.374, 8.627, 24.551], [5.374, 7.251, 23.082], [1.744, 1.757, 17.335], [1.881, 10.036, 20.781], [3.623, 9.916, 24.177], [1.883, 7.518, 20.885], [0.124, 9.918, 24.175], [8.901, 8.374, 16.672], [3.622, 0.882, 22.785], [8.873, 5.815, 24.603], [5.368, 5.814, 24.605], [7.126, 8.659, 22.6], [0.33, 8.609, 17.113], [0.122, 6.134, 22.783], [8.785, 1.031, 19.141], [3.646, 7.426, 19.003], [1.871, 5.814, 24.598], [3.622, 6.134, 22.783], [1.869, 3.374, 24.538], [7.122, 6.135, 22.79], [3.459, 1.935, 15.442], [3.616, 3.404, 22.588], [0.12, 4.663, 24.167], [7.017, 10.178, 18.59], [0.122, 8.654, 22.597], [8.881, 4.763, 20.704], [0.141, 3.569, 20.507], [3.618, 4.664, 24.169], [5.371, 2.0, 23.076], [8.759, 2.252, 20.945], [0.025, 4.741, 18.789], [7.124, 9.917, 24.181], [5.328, 3.489, 16.746], [1.871, 1.999, 23.069], [7.164, 8.846, 20.461], [1.876, 8.625, 24.546], [8.871, 3.376, 24.541], [0.117, 3.405, 22.584], [3.594, 3.693, 20.434], [5.346, 6.288, 19.159], [0.229, 8.789, 20.494], [8.917, 10.0, 20.432], [7.12, 3.408, 22.59], [7.122, 0.885, 22.791], [8.874, 8.626, 24.555], [0.518, 9.912, 18.684], [5.55, 2.514, 13.67], [7.12, 4.665, 24.174], [5.384, 0.908, 19.284], [3.593, 8.843, 20.482], [8.893, 7.527, 20.957], [8.877, 0.568, 24.602], [7.104, 3.592, 20.498], [1.974, 2.248, 20.885], [5.464, 10.033, 20.707], [5.348, 2.228, 20.897], [0.055, 2.006, 19.237], [3.631, 8.658, 22.595], [1.06, 9.888, 15.835], [8.874, 7.253, 23.083], [7.091, 2.19, 18.982], [6.302, 6.524, 13.752], [7.209, 4.882, 14.818], [5.779, 10.301, 15.892], [1.994, 6.163, 18.684], [1.87, 4.756, 20.476], [1.487, 4.524, 16.84], [3.86, 10.392, 15.028], [6.826, 4.795, 16.822], [0.053, 7.382, 18.989], [0.318, 1.397, 15.787], [7.673, 9.853, 16.427], [9.61, 3.225, 16.516], [8.415, 0.119, 14.553], [5.726, 6.307, 17.105], [7.49, 8.332, 13.879], [3.65, 4.875, 18.569], [6.998, 0.158, 12.284], [7.386, 2.601, 14.539], [8.847, 6.195, 19.248], [7.148, 7.424, 19.063], [3.718, 2.304, 18.84]]}, "structure_after_r2SCAN": {"cell_angstrom": [10.5, 10.5, 30.0], "elements": "O O O O O Si O Si O O O O Si O Si O Si O Si O O O O Si O Si Si Si O Si O O O Si O Si Si O Si Si O O Si O O Si O Si O O O O O O O Si Si O O O O Si O O O O O O Si O O Si O Hf O O O O Hf Hf O O Hf O O Hf O O Hf O Hf O O O O O Hf O Hf O O O O O O O Hf O O O Hf Hf Hf O O Hf O Hf Hf O O O Hf Hf Hf O O O O O O Hf Hf Hf O O Hf O O O O O O Hf O Bi O O Zr O O Bi Zr O Bi Zr O O O O O O Bi Zr O O", "tags": "0001011101010110011000000001011011100000001011011100110001011111101111011222212112112211212122221211222212212112211212122211112221121112111112121111111111111111111111", "positions_angstrom": [[1.98, 3.914, 8.155], [7.871, 2.614, 8.272], [5.545, 5.747, 6.777], [3.769, 7.38, 12.431], [4.013, 0.08, 6.196], [2.132, 2.314, 11.429], [3.756, 5.475, 10.565], [0.663, 4.8, 11.801], [9.98, 6.447, 5.395], [8.392, 2.974, 12.68], [4.756, 4.007, 8.544], [9.112, 9.388, 11.831], [0.583, 4.335, 8.884], [7.311, 9.777, 9.809], [4.146, 8.814, 11.699], [0.914, 9.46, 9.134], [7.845, 2.907, 6.658], [0.872, 3.187, 11.959], [2.149, 10.339, 9.742], [8.814, 4.104, 6.136], [8.344, 1.584, 5.822], [6.611, 7.559, 8.454], [1.002, 4.284, 5.741], [5.262, 9.753, 6.813], [1.362, 9.98, 6.62], [8.335, 0.04, 6.344], [10.143, 5.045, 6.235], [10.773, 4.026, 17.044], [5.351, 8.254, 6.189], [4.606, 3.219, 12.618], [9.608, 5.225, 17.065], [2.798, 0.661, 8.448], [9.719, 5.199, 12.362], [8.104, 10.453, 11.044], [3.236, 2.332, 12.618], [9.176, 7.733, 6.033], [5.084, 4.227, 6.975], [10.095, 8.07, 7.33], [2.203, 3.553, 6.567], [0.196, 9.522, 7.685], [6.27, 3.27, 6.407], [4.989, 9.603, 8.4], [8.246, 9.461, 13.255], [9.394, 0.018, 7.6], [8.72, 1.315, 10.46], [4.164, 3.985, 10.015], [2.123, 1.965, 6.262], [3.394, 5.852, 12.107], [9.49, 0.208, 17.078], [5.2, 3.335, 11.098], [6.756, 10.362, 6.684], [8.835, 9.25, 5.415], [4.387, 9.858, 12.888], [5.427, 8.394, 10.779], [10.26, 2.956, 9.057], [2.582, 0.539, 6.849], [6.294, 7.138, 6.906], [3.07, 9.308, 10.58], [7.734, 7.048, 6.225], [5.714, 4.446, 20.533], [8.327, 4.013, 10.392], [8.333, 4.419, 11.963], [7.114, 5.44, 12.219], [1.847, 5.628, 12.513], [1.637, 0.89, 10.879], [10.331, 5.324, 7.837], [2.859, 3.05, 10.2], [0.779, 5.16, 10.232], [8.765, 2.68, 9.594], [4.265, 4.807, 13.052], [3.7, 4.014, 6.158], [6.076, 8.815, 9.365], [4.082, 9.937, 18.859], [2.279, 6.898, 22.994], [5.776, 0.215, 24.522], [0.528, 0.528, 22.696], [5.775, 3.022, 24.46], [7.504, 4.555, 18.814], [9.28, 1.648, 22.989], [3.538, 2.705, 16.802], [2.029, 6.69, 17.089], [2.276, 0.215, 24.517], [2.311, 0.549, 19.172], [5.809, 7.18, 20.828], [5.78, 8.275, 24.468], [5.78, 6.899, 22.999], [2.107, 1.248, 17.257], [2.285, 9.674, 20.739], [4.029, 9.564, 24.094], [2.299, 7.155, 20.757], [0.53, 9.566, 24.092], [9.254, 7.942, 16.638], [4.028, 0.53, 22.702], [9.279, 5.463, 24.519], [5.774, 5.462, 24.522], [7.533, 8.307, 22.517], [0.717, 8.151, 17.021], [0.528, 5.782, 22.7], [9.148, 0.723, 19.047], [4.112, 7.156, 18.921], [2.277, 5.462, 24.515], [4.028, 5.782, 22.699], [2.275, 3.022, 24.455], [7.528, 5.783, 22.707], [3.783, 1.435, 15.331], [4.022, 3.052, 22.505], [0.526, 4.311, 24.084], [7.39, 9.849, 18.518], [0.528, 8.302, 22.514], [9.34, 4.403, 20.498], [0.579, 3.217, 20.412], [4.024, 4.312, 24.086], [5.777, 1.648, 22.993], [9.129, 1.908, 20.858], [0.718, 4.323, 18.637], [7.53, 9.565, 24.098], [5.609, 3.027, 16.685], [2.277, 1.647, 22.986], [7.564, 8.48, 20.369], [2.282, 8.273, 24.463], [9.277, 3.024, 24.458], [0.523, 3.053, 22.501], [3.982, 3.344, 20.353], [5.735, 5.918, 19.052], [0.594, 8.472, 20.411], [9.328, 9.661, 20.298], [7.526, 3.056, 22.507], [7.529, 0.533, 22.708], [9.28, 8.274, 24.471], [1.022, 9.453, 18.583], [5.613, 2.611, 13.642], [7.527, 4.313, 24.091], [5.77, 0.584, 19.196], [4.046, 8.538, 20.409], [9.251, 7.182, 20.877], [9.283, 0.216, 24.519], [7.503, 3.256, 20.42], [2.38, 1.898, 20.809], [5.874, 9.708, 20.629], [5.749, 1.888, 20.806], [0.457, 1.597, 19.199], [4.037, 8.306, 22.512], [1.374, 9.457, 15.731], [9.28, 6.901, 22.999], [7.464, 1.897, 18.861], [6.482, 6.193, 14.012], [7.542, 4.504, 14.843], [6.204, 10.051, 15.754], [2.388, 5.932, 18.906], [2.267, 4.429, 20.575], [1.777, 3.802, 16.377], [4.179, 9.913, 15.053], [7.162, 4.199, 16.805], [0.406, 7.026, 18.975], [0.597, 0.98, 15.738], [8.043, 9.447, 16.37], [9.844, 2.75, 16.688], [8.887, -0.287, 14.548], [6.117, 5.801, 17.004], [7.615, 8.101, 13.856], [3.954, 4.568, 18.588], [7.262, 0.155, 12.501], [7.473, 2.165, 14.276], [9.222, 5.854, 19.067], [7.54, 7.087, 18.934], [4.056, 1.951, 18.751]]}, "run_times": ["melt and quench of 2 cells with the learned potential PET-MAD, 64 runs (166 atoms): 2,964 to 5,564 s each on 4 vCPUs (AMD EPYC).", "r²SCAN relaxation, 128 runs (166 atoms): 110 to 725 s each on 16 vCPUs (AMD EPYC, Intel Xeon).", "HSE06 single point, 4 runs (166 atoms): 494 to 808 s each on 16 vCPUs (AMD EPYC, Intel Xeon)."]}